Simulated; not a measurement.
{"formula": "CdIn2Br2Cl2", "space_group": "C2/m", "property": "spin–orbit splittings at the band edges", "method": {"name": "r²SCAN with spin–orbit coupling", "program": "dft", "known_error": "In our tests on 11 semiconductors with no atom heavier than tellurium, r²SCAN's split-off energies were typically 5% under the measured ones (in Carrier and Wei, arXiv:cond-mat/0403409), while its gaps are usually too narrow, and its spin splittings have had only one test against measurement (Sakano et al., arXiv:1205.3005)."}, "notes": ["The bands, and so the gap, were made self-consistent with spin–orbit coupling, with no atom moved.", "The crystal has an inversion, which with time reversal keeps every level twofold, so no band's spins are split.", "Coordinates of k are in the reciprocal axes of the conventional cell.", "The remaining notes are on the crystal's structure and ground state.", "The gap of a halide in r²SCAN+rVV10 is typically 25 to 35% too narrow, by our tests."], "structure": {"cell": {"a": 14.953, "b": 4.026, "c": 8.267, "beta": 121.36}, "sites": [["Cd", "2a", 0, 0, 0], ["In", "4i", 0.1371, 0, 0.5753], ["Br", "4i", 0.4556, 0, 0.1798], ["Cl", "4i", 0.1965, 0, 0.2832]], "relaxed_in": "r²SCAN+rVV10", "starting_structure": "a calculated one from the Alexandria database"}, "values": {"r²SCAN_gap_without_the_coupling_eV": 2.47, "r²SCAN_gap_with_the_coupling_eV": 2.46, "valence_top_at": "near k = (0, 0.29, 0.02)", "conduction_bottom_at": "near k = (0, 0.36, 0)", "valence_spin_splitting_meV": 0, "valence_spin_splitting_coefficient_α_eV_Å": 0, "conduction_spin_splitting_meV": 0, "conduction_spin_splitting_coefficient_α_eV_Å": 0}, "ground_state": {"method": "r²SCAN+rVV10", "program": "dft", "energy_above_hull_meV_per_atom": 36, "magnetic_order": "none"}, "notes_on_the_results": {"notes": ["Without the coupling, neither edge is a threefold level that lies clear of the other bands, so no split-off energy is given."]}, "run_times": {"this_property": ["r²SCAN single point, 2 runs (7 atoms): 6 s (48 k-points) and 17 s (189 k-points) on 4 vCPUs (Intel Xeon).", "r²SCAN single point with band energies, 3 runs (7 atoms, 48 k-points): from 7 s (bands at 30 k-points) to 20 s (bands at 94 k-points) on 4 vCPUs (Intel Xeon), summing to 35 s.", "r²SCAN+SOC single point with band energies (7 atoms, 48 k-points, with a search for the band edges over many further k-points): 7 s on 16 vCPUs (Intel Xeon).", "Together these used 5.7 vCPU-minutes."]}}